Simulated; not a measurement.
{"formula": "Y2Ag2Te3S", "space_group": "Cm", "property": "electric field gradients and quadrupole couplings", "method": {"name": "r²SCAN+rVV10", "program": "dft", "known_error": "In our tests on 74 crystals, 83 quadrupole couplings of various elements lay typically 10% from the measured ones, and within 25% four times in five, though small ones can be far off."}, "notes": ["The gradients are for atoms at rest. Vzz is the tensor's principal value of largest size. A coupling is the size of eQVzz/h, for the isotope's tabulated quadrupole moment Q (Stone, IAEA, INDC(NDS)-0833, 2021). A site's number counts its element's sites in the structure's order.", "Spin–orbit coupling is left out, which can move the gradients at and beside Te. In our tests it moved some heavy elements' by next to nothing, and Bi's in Bi₂Se₃ by over half.", "The remaining notes are on the crystal's structure and ground state.", "r²SCAN+rVV10 puts Cu's and Ag's filled d levels too high, so such a compound's gap is typically 0.6 to 1.1 eV too narrow, and can close."], "caution": "Some of these results are doubtful; see the notes after them.", "structure": {"cell": {"a": 9.534, "b": 10.272, "c": 4.444, "beta": 91.06}, "sites": [["Ag", "4b", 0, 0.2463, 0], ["Y", "2a", 0.2503, 0, 0.1701], ["Y", "2a", 0.7044, 0, 0.7439], ["Te", "2a", 0.9336, 0, 0.2515], ["Te", "4b", 0.247, 0.2061, 0.677], ["S", "2a", 0.5349, 0, 0.2274]], "relaxed_in": "r²SCAN+rVV10", "starting_structure": "a calculated one from the Open Quantum Materials Database"}, "values": {"sites": {"Ag": {"Vzz_1e21_V_per_m2": 5.11, "asymmetry": 0.27}, "Y1": {"Vzz_1e21_V_per_m2": -2.77, "asymmetry": 0.52}, "Y2": {"Vzz_1e21_V_per_m2": -3.82, "asymmetry": 0.24}, "Te1": {"Vzz_1e21_V_per_m2": 12.7, "asymmetry": 0.67}, "Te2": {"Vzz_1e21_V_per_m2": 11.6, "asymmetry": 0.81}, "S": {"Vzz_1e21_V_per_m2": 4.62, "asymmetry": 0.37, "Vzz_axis": "along b", "isotope": "33S", "quadrupole_coupling_size_MHz": 7.76, "highest_NQR_line_MHz": 3.97}}}, "ground_state": {"method": "r²SCAN+rVV10", "program": "dft", "energy_above_hull_meV_per_atom": 49, "magnetic_order": "none"}, "notes_on_the_results": {"notes": ["By Löwdin's projections, S's p orbital along the axis of Vzz holds 1.61 electrons, and the two across it 1.63 each on average. These counts move charge from anions to cations, so they compare only between sites with like neighbours, and to about 0.03 electron. In our tests an imbalance of under 0.2 electron followed the gradient poorly.", "Where the asymmetry is near 1, Vzz's sign and axis say little."]}, "run_times": {"this_property": ["r²SCAN+rVV10 single point with electric field gradients (8 atoms, 168 k-points): 30 s on 4 vCPUs (AMD EPYC).", "r²SCAN+rVV10 single point (8 atoms, 168 k-points): 39 s on 4 vCPUs (AMD EPYC).", "Together these used 4.6 vCPU-minutes."]}}